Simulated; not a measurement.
{"formula": "Ba2PmAg5S6", "space_group": "C2/m", "property": "relaxed structure and formation energy", "method": {"name": "r²SCAN", "program": "our DFT code", "known_error": "On compounds of trivalent lanthanides with 4f in the core in our tests, it missed measured volumes by 1.5% and five formation enthalpies by 0.1 eV per atom on average. Its competing phases and elements may have used any of our builds. Put on one zero, their energies agreed within 0.13 meV per atom in nine of ten, but about one magnetic run in fifty ended in another state."}, "notes": ["A learned potential took the relaxation's first steps, and DFT finished it. No distortion of lower symmetry was looked for, except any that an order of spins or orbitals brings, so the crystal may be unstable against one.", "The hull is built from a list of measured and predicted phases of these elements, in the same method. Most of those were relaxed by a learned potential and then loosely by DFT, which in a few left the potential's cell as it was.", "The density takes Pm's mass number as 145.", "A label such as Ag1 counts that element's sites, in the structure's order.", "Our list of phases has no other structure of this formula, so none was compared.", "Pm is calculated as trivalent, with its 4f electrons held in the core, so their moment and levels are left out. Its PAW file is pslibrary's, regenerated with an added f projector that was set by agreement with VASP.", "Holding 4f in the core leaves false steps in formation energy from one lanthanide to the next. The energy above the hull mostly cancels these steps. A frozen 4f shell overstates the lanthanides' contraction. In our r²SCAN tests against measured cells, insulators' volumes were typically 2% too large with Pr or Nd and 1 to 2% too small with Dy to Tm, against 0.5% too large with Y, La or Lu.", "Promethium has no stable isotope, so this crystal is radioactive.", "r²SCAN puts Cu's and Ag's filled d levels too high, so such a compound's gap is typically 0.6 to 1.1 eV too narrow, and can close."], "structure": {"cell": {"a": 14.005, "b": 4.222, "c": 11.225, "beta": 94.84}, "sites": [["Ag", "2a", 0, 0, 0], ["Ag", "4i", 0.0189, 0, 0.2539], ["Ag", "4i", 0.3555, 0, 0.0381], ["Ba", "4i", 0.252, 0, 0.7063], ["Pm", "2d", 0, 0.5, 0.5], ["S", "4i", 0.1293, 0, 0.4506], ["S", "4i", 0.158, 0, 0.1006], ["S", "4i", 0.4131, 0, 0.2616]], "relaxed_in": "r²SCAN", "before_relaxation": {"source": "a guess, made by putting other elements into another crystal's structure, and relaxing or resizing it with learned potentials", "space_group": "C2/m", "cell": {"a": 14.09, "b": 4.229, "c": 11.282, "beta": 95.05}, "sites": [["Ag", "2a", 0, 0, 0], ["Ag", "4i", 0.0175, 0, 0.2567], ["Ag", "4i", 0.3532, 0, 0.0386], ["Ba", "4i", 0.252, 0, 0.706], ["Pm", "2d", 0, 0.5, 0.5], ["S", "4i", 0.1283, 0, 0.4509], ["S", "4i", 0.1563, 0, 0.101], ["S", "4i", 0.4125, 0, 0.2618]]}}, "values": {"formation_energy_eV_per_atom": -1.243, "energy_above_hull_meV_per_atom": 0, "band_gap_eV": 1.53, "gap_is_direct": false, "least_direct_gap_eV": 1.75, "density_g_per_cm3": 5.78, "volume_Å3_per_atom": 23.62, "magnetic_order_without_4f_moments": "none", "dimensions_of_bonding": 3, "is_polar": false, "nearest_neighbours_Å": {"Ag–S": 2.4, "Pm–S": 2.85, "Ba–S": 3.17}, "neighbours": {"Ag1": "2 S at 2.40 Å (180° apart) and 6 Ag (2 at 2.84 and 4 at 2.98 Å)", "Ag2": "4 S (3 at 2.59 and 1 at 2.71 Å), 1 Ag at 2.84 Å and 2 Pm at 3.50 Å [AgS₄, with angles of 98, 106, 109 and 118°]", "Ag3": "4 S (1 at 2.57, 2 at 2.62 and 1 at 2.91 Å) and 2 Ag at 2.98 Å [AgS₄, with angles of 89, 97, 107 and 126°]", "Ba": "7 S at 3.17 to 3.29 Å", "Pm": "6 S (2 at 2.85 and 4 at 2.87 Å) and 4 Ag at 3.50 Å [PmS₆ octahedron, angles 85 to 95°]", "S1": "1 Ag at 2.59 Å, 2 Pm at 2.87 Å and 3 Ba (1 at 3.22 and 2 at 3.29 Å)", "S2": "5 Ag at 2.40 to 2.91 Å and 2 Ba at 3.21 Å", "S3": "3 Ag (1 at 2.57 and 2 at 2.59 Å), 1 Pm at 2.85 Å and 2 Ba at 3.17 Å"}, "shortest_distances_of_other_pairs_Å": {"Ag–Ba": 3.84}, "lowest_mixture_of_other_formulas": [{"formula": "BaPmAgS3", "space_group": "C2/m", "share_of_atoms": 0.429, "formation_energy_eV_per_atom": -1.876, "structure_is_by_analogy": true}, {"formula": "BaAg8S5", "space_group": "P2_1/m", "share_of_atoms": 0.333, "formation_energy_eV_per_atom": -0.473, "structure_is_from": "the Materials Project"}, {"formula": "BaAg2S2", "space_group": "R-3", "share_of_atoms": 0.238, "formation_energy_eV_per_atom": -1.079, "structure_is_from": "our own calculations"}], "energy_above_that_mixture_meV_per_atom": -24}, "notes_on_the_results": {"notes": ["Through its 2 S, Ag1 shares corners with 8 Ag (Ag–S–Ag 67 to 138°) and 4 Ba. Through its 4 S, Ag2 shares edges with 3 Ba and 2 Pm, and corners with 8 Ag (Ag–S–Ag 67 to 155°) and 3 Ba. Through its 4 S, Ag3 shares edges with 2 Ag and 3 Ba, and corners with 10 Ag (Ag–S–Ag 73 to 155°), 2 Ba and 1 Pm. Through its 7 S, Ba shares faces with 2 Ba, edges with 6 Ag, 2 Ba and 3 Pm, and corners with 7 Ag and 2 Pm. Through its 6 S, Pm shares edges with 4 Ag, 6 Ba and 2 Pm, and corners with 2 Ag and 4 Ba.", "The formation energy is relative to fcc Ag, bcc Ba, double hcp Pm and orthorhombic S₈.", "The BaAg₂S₂ in the mixture lies 27 meV per atom below a measured form, which is in space group P-3m1 (COD 1509711).", "The relaxed crystal is itself among the listed phases, one built by analogy with a form of Ba₂YAg₅S₆.", "No moments survive from a start with parallel spins.", "The band gap is indirect, from Γ to the zone-boundary point k = (1, 0, −0.5). The least direct gap lies at the zone-boundary point k = (1, 0, −0.5). Here k is in the reciprocal axes of the conventional cell."]}, "run_times": {"relaxation_and_ground_state": ["The learned potential PET-OMat, first guess at the structure, which DFT may not use (14 atoms): 13 s on 4 vCPUs (AMD EPYC).", "Our DFT code, r²SCAN single point, 2 runs (14 atoms): 31 s (36 k-points, spin-polarised) and 32 s (120 k-points) on 4 vCPUs (Intel Xeon).", "Our DFT code, r²SCAN relaxation (14 atoms, 36 k-points, 6 steps): 14 s on 16 vCPUs (Intel Xeon).", "Our DFT code, r²SCAN single point with band energies (14 atoms, 36 k-points, bands at 63 k-points): 10 s on 16 vCPUs (Intel Xeon).", "Our DFT code, r²SCAN single point with band energies (14 atoms, 36 k-points, bands at 10 k-points): 28 s on 4 vCPUs (Intel Xeon).", "Together these used 13 vCPU-minutes."]}}